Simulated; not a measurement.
{"material": "amorphous Zr₅₄Hf₂₇Ti₁₉ oxide", "nominal_atomic_percent": {"Hf": 9.0, "O": 66.67, "Ti": 6.33, "Zr": 18.0}, "how_its_cells_were_made": "The learned potential PET-MAD-S 1.6 cooled 6 melts of about 100 atoms (starting temperature 4200 to 4500 K) at 92 to 98 K/ps, with its pressure corrected to DFT's, to 45% of their starting temperature, and then to 300 K in a few ps. VASP, in r²SCAN+rVV10 without spin, then relaxed each glass's atoms and volume at 0 K. Springs kept the hot anions from pairing. So fast a quench leaves more disorder than a real glass has, and the composition may really crystallise or unmix.", "cell": "Number 5 of 6. One cell's values scatter about the glass's.", "atoms_in_the_cell": {"Hf": 9, "O": 68, "Ti": 7, "Zr": 18}, "structure": {"method": "A learned potential's quench, last relaxed in r²SCAN+rVV10 by our DFT code.", "cubic_cell_side_angstrom": 10.769, "positions_angstrom": {"Hf": [[9.59, 3.96, 2.93], [2.02, 7.3, 8.97], [0.73, 9.21, 6.28], [7.57, 3.44, 5.84], [1.76, 4.49, 1.77], [9.47, 6.37, 5.35], [7.46, 1.5, 2.28], [2.64, 9.62, 2.78], [9.39, 0.66, 5.47]], "O": [[0.53, 6.67, 10.38], [3.24, 0.24, 1.01], [0.33, 8.5, 8.28], [2.4, 7.77, 7.0], [8.14, 5.29, 6.57], [5.47, 4.0, 0.45], [5.32, 7.8, 5.04], [0.4, 5.34, 6.1], [7.43, 4.91, 3.11], [5.76, 6.55, 1.97], [2.42, 5.18, 9.0], [4.02, 10.4, 4.06], [3.33, 5.39, 0.8], [6.95, 0.51, 8.35], [0.05, 0.22, 0.72], [6.71, 1.68, 0.23], [1.48, 0.55, 2.86], [1.1, 3.55, 0.0], [8.09, 10.55, 1.53], [0.31, 7.57, 5.17], [5.74, 8.97, 0.04], [1.52, 1.32, 9.53], [3.92, 5.92, 3.57], [8.49, 6.67, 0.7], [0.43, 2.77, 2.33], [9.12, 8.5, 2.28], [3.95, 7.07, 9.62], [0.51, 1.92, 5.26], [10.45, 5.0, 1.34], [7.86, 10.19, 5.24], [9.49, 1.23, 9.49], [9.98, 5.99, 3.43], [5.45, 10.17, 6.23], [5.01, 4.73, 8.18], [8.28, 3.22, 1.61], [1.72, 6.44, 2.44], [2.65, 8.23, 4.29], [7.04, 1.96, 4.53], [10.6, 10.07, 4.6], [3.63, 8.49, 1.45], [9.35, 3.95, 4.9], [4.96, 1.81, 6.84], [2.97, 2.76, 1.88], [8.17, 4.21, 10.0], [10.33, 10.64, 7.22], [2.35, 10.31, 6.24], [6.28, 7.17, 7.53], [8.93, 8.02, 6.77], [4.55, 0.64, 9.75], [5.46, 1.47, 2.55], [2.15, 3.1, 7.17], [2.27, 9.19, 9.85], [5.78, 4.45, 5.41], [7.55, 8.43, 9.24], [6.16, 6.11, 10.02], [7.69, 7.16, 4.62], [4.61, 9.27, 8.42], [9.23, 1.27, 3.4], [9.15, 6.19, 8.75], [7.04, 3.32, 7.82], [1.59, 4.28, 3.85], [9.05, 2.27, 6.73], [3.18, 5.43, 5.95], [9.61, 9.09, 10.23], [0.84, 8.85, 2.16], [3.6, 3.11, 9.86], [0.01, 3.75, 8.54], [3.73, 2.53, 4.77]], "Ti": [[5.67, 7.87, 9.14], [3.9, 9.72, 10.49], [5.26, 0.36, 7.98], [9.27, 7.96, 8.6], [3.87, 6.71, 1.94], [4.3, 5.05, 9.85], [1.96, 3.26, 9.03]], "Zr": [[7.11, 5.11, 1.04], [3.76, 8.93, 5.91], [7.82, 2.08, 9.33], [10.53, 7.14, 1.73], [1.46, 1.57, 0.84], [5.97, 6.05, 4.07], [5.16, 1.09, 4.8], [1.92, 2.22, 3.92], [7.84, 8.74, 0.54], [10.1, 10.27, 2.54], [0.09, 10.57, 9.34], [1.89, 6.23, 4.69], [7.13, 5.29, 8.34], [0.07, 3.44, 6.53], [4.07, 3.85, 6.51], [7.04, 8.55, 5.94], [10.19, 4.94, 10.06], [4.72, 2.03, 0.63]]}}, "density": {"method": "The volume that VASP's r²SCAN+rVV10 gave after the learned potential's quench.", "known_error": "It was 4% from the measured density (root mean square) in 45 oxide glasses and dense films.", "g_per_cm3": 6.21}, "thermal_conductivity": {"method": "Calculated by the harmonic theory of Allen and Feldman, in r²SCAN+rVV10 without spin, by our plane-wave PAW DFT code. That relaxed the cell's atoms again at its volume, to 0.003 eV/Å, and found its force constants by perturbation theory, at 500 eV and Γ. They were interpolated to 4×4×4 wavevectors, with the long-ranged forces of the Born charges. A mode's diffusivity sums its couplings to the others by the heat flux, and we gave that sum's delta function a Gaussian's standard deviation of 1.1 meV, which is four spacings of the lower half of the modes. The modes have Bose–Einstein statistics, and the structure is frozen at every temperature. Anharmonicity, the long free paths of sound waves, any electrons' heat and a film's interfaces are left out.", "known_error": "It usually reads low, and it failed its check on films. For about 55 bulk oxide glasses at room temperature, it gave a median 0.8 of the measured value, and 0.65 to 1.1 for eight in ten. About a quarter of those were measured as diffusivities, which we multiplied by our own heat capacities. For 19 oxide and nitride films the median was 0.8 too, but that range was 0.5 to 1.6, and it predicted the changes between one laboratory's films no better than assuming none. In–Zn and In–Ga–Zn oxides read 0.45 to 0.75, and no oxide of Hf or Zr could be checked. Other temperatures are nearly unchecked, and the cold values can be much lower still, as Si₃N₄'s was at 100 K.", "at_300_k_w_per_m_k": 0.941, "along_x_y_and_z_at_300_k_w_per_m_k": [0.951, 0.955, 0.917], "by_temperature_w_per_m_k": {"100 K": 0.434, "150 K": 0.626, "200 K": 0.768, "250 K": 0.869, "300 K": 0.941, "400 K": 1.03, "500 K": 1.08, "600 K": 1.11}}, "dielectric_response": {"method": "Perturbation theory in r²SCAN+rVV10 by our DFT code, on a shifted 2×2×2 mesh, with the ions' part from the harmonic modes at Γ. One soft mode can dominate that part in a cell.", "known_error": "These weren't themselves checked against measurements. In 356 oxide cells both constants were a median 2% above those of a method in VASP, whose static constant erred by about 25% against measured oxides. That one was 1.6 to 1.8 times too high for five of nine films with much La or Zr, and only 0.4 to 0.6 of the four highest measured constants, those of Nb₂O₅, SrTa₂O₆, LaLuO₃ and a bismuth borate.", "electronic_dielectric_constant": 4.77, "static_dielectric_constant": 22.7, "mean_born_charges_e": {"Hf": 5.12, "O": -2.56, "Ti": 4.78, "Zr": 5.25}}, "run_times": ["r²SCAN+rVV10 relaxation, perturbation theory with a field and Allen–Feldman sums in our DFT code (102 atoms): 699 s on 16 vCPUs (AMD EPYC)."]}